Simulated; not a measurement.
{"formula": "Nd3AgSiS7", "space_group": "P6_3", "property": "lattice thermal conductivity", "of": {"temperature_K": 300}, "method": {"name": "the phonons' Boltzmann equation with three-phonon, four-phonon and isotope scattering, and wave-like tunnelling between branches, on forces from r²SCAN", "program": "Our DFT code, phono3py 4.13 and FourPhonon 1.3, with our own scripts for the force constants", "known_error": "In our test of r²SCAN near 300 K on 44 crystals that are bonded in three dimensions, it lay typically 13% above single crystals' measured values and 50% above polycrystals', and one in ten was off by a factor of 2."}, "notes": ["The crystal is taken as perfectly ordered, and any mixing of its elements on one kind of site, as in a solid solution, would usually lower the conductivity, and greatly if their masses differ widely.", "The conductivity is a mean over directions, for the perfect lattice as it is at 0 K, whether or not that survives to this temperature.", "The force constants were fitted to the forces in 58 randomly displaced supercells, with Born charges found by perturbation theory in our DFT code with r²SCAN.", "The strongest bonds set the cubic forces' share, which says little of a loosely held atom.", "The carriers' medians are weighted by the heat that each mode carries, and that of the free path needn't be the product of the other two. These medians follow whichever modes still carry the heat, so more scattering can raise them.", "The carriers' speed along a direction is only its part that way, and the figures that name no direction are of the mean.", "Branches are counted from the lowest at each wavevector.", "The phonons' mesh has 275 wavevectors, and a listed mode's share of the heat is that of all its equivalent wavevectors together. The modes nearest Γ also stand for the longer waves that the mesh misses, so their shares, and those of the lowest frequencies, depend on the mesh.", "Tunnelling between branches is in the conductivity, and is left out of the shares of the heat and of the medians.", "The 4f levels of Nd, which scatter phonons and hold heat in a real crystal, are left out.", "Wavevectors q are in the reciprocal axes of the conventional cell.", "Our tests of these vibrations against measurement had no crystal with a partly filled 4f shell in the core.", "The remaining notes are on the crystal's structure and ground state.", "Nd is calculated as trivalent, with its 4f electrons held in the core, so their moment and levels are left out. Its PAW file is pslibrary's, regenerated with an added f projector that was set by agreement with VASP.", "r²SCAN puts Cu's and Ag's filled d levels too high, so such a compound's gap is typically 0.6 to 1.1 eV too narrow, and can close."], "caution": "Some of these results are doubtful; see the notes after them.", "values": {"conductivity_W_per_m_K": 2.2, "conductivity_by_axis_W_per_m_K": {"a": 1.6, "b": 1.6, "c": 3.4}, "isotopically_pure_conductivity_W_per_m_K": 2.3, "conductivity_in_100_nm_grains_W_per_m_K": 1.6, "conductivity_by_axis_within_one_100_nm_grain_W_per_m_K": {"a": 1.1, "b": 1.1, "c": 2.6}, "frequency_below_which_heat_is_carried_in_100_nm_grains_cm-1": {"50%": 50, "90%": 104}, "percent_of_heat_by_the_lowest_three_branches_in_100_nm_grains": 57, "lattice_thermal_diffusivity_mm2_per_s": 1.3, "isochoric_heat_capacity_MJ_per_m3_K": 1.68, "heat_carriers": {"median_free_path_nm": 30, "median_speed_km_per_s": 2.4, "median_lifetime_ps": 14, "percent_of_heat_capacity_that_carries_half_the_heat": 0.87}, "heat_carriers_along_the_best_direction": {"median_speed_km_per_s": 1.8, "median_lifetime_ps": 10, "percent_of_heat_capacity_that_carries_half_the_heat": 0.96}, "heat_carriers_along_the_worst_direction": {"median_speed_km_per_s": 1.6, "median_lifetime_ps": 16, "percent_of_heat_capacity_that_carries_half_the_heat": 0.28}, "frequency_below_which_heat_is_carried_cm-1": {"50%": 44, "90%": 97}, "percent_of_heat_by_frequency_cm-1": {"0 to 20": 9, "20 to 40": 36, "40 to 60": 25, "60 to 80": 15, "80 to 100": 5, "100 to 120": 4, "120 to 140": 1, "over 140": 4}, "percent_of_heat_by_branch": {"1": 24, "2": 27, "3": 14, "4": 9, "5": 5, "6": 3, "7 to 72": 18}, "modes_that_carry_the_most_heat": [{"branch": 2, "at": "q = (1/5, 0, 1/11)", "equivalent_wavevectors": 12, "frequency_cm-1": 25, "speed_km_per_s": 2.6, "lifetime_ps": 33, "percent_of_heat": 5.8}, {"branch": 4, "at": "q = (1/5, 0, 1/11)", "equivalent_wavevectors": 12, "frequency_cm-1": 46, "speed_km_per_s": 3.6, "lifetime_ps": 17, "percent_of_heat": 5.7}, {"branch": 1, "at": "q = (1/5, 0, 0)", "equivalent_wavevectors": 6, "frequency_cm-1": 19, "speed_km_per_s": 2.4, "lifetime_ps": 49, "percent_of_heat": 4.7}, {"branch": 2, "at": "q = (1/5, 0, 0)", "equivalent_wavevectors": 6, "frequency_cm-1": 20, "speed_km_per_s": 2.6, "lifetime_ps": 40, "percent_of_heat": 4.5}, {"branch": 3, "at": "q = (1/5, 0, 0)", "equivalent_wavevectors": 6, "frequency_cm-1": 35, "speed_km_per_s": 3.6, "lifetime_ps": 20, "percent_of_heat": 4.5}, {"branch": 1, "at": "q = (1/5, 0, 1/11)", "equivalent_wavevectors": 12, "frequency_cm-1": 24, "speed_km_per_s": 2.6, "lifetime_ps": 23, "percent_of_heat": 4.1}, {"branch": 3, "at": "q = (0, 0, 1/11)", "equivalent_wavevectors": 2, "frequency_cm-1": 27, "speed_km_per_s": 4.8, "lifetime_ps": 30, "percent_of_heat": 2.7}, {"branch": 2, "at": "q = (0, 0, 1/11)", "equivalent_wavevectors": 2, "frequency_cm-1": 14, "speed_km_per_s": 2.7, "lifetime_ps": 82, "percent_of_heat": 2.3}], "heat_capacity_weighted_anharmonic_linewidth_percent_of_frequency": 1.9, "cubic_forces_at_classical_thermal_displacements_percent_of_harmonic": 17, "four_phonon_percent_of_heat_carrying_phonons_scattering": 7, "tunnelling_percent_of_conductivity": 9}, "structure": {"cell": {"a": 10.33, "c": 5.756}, "sites": [["Ag", "2a", 0, 0, 0], ["Nd", "6c", 0.1228, 0.3598, 0.4626], ["Si", "2b", "1/3", "2/3", 0.8732], ["S", "2b", "1/3", "2/3", 0.2383], ["S", "6c", 0.09, 0.2673, 0.9762], ["S", "6c", 0.1163, 0.5915, 0.7289]], "relaxed_in": "r²SCAN", "starting_structure": "a calculated one from the Materials Project"}, "ground_state": {"method": "r²SCAN", "program": "our DFT code", "energy_above_hull_meV_per_atom": 0, "magnetic_order_without_4f_moments": "none"}, "notes_on_the_results": {"notes": ["The conductivity would be 12% higher without four-phonon scattering, and unchanged in the relaxation-time approximation.", "Our own correction for the longest sound waves, which phono3py's mesh samples poorly, gives 13% of the conductivity.", "The grains' walls are taken to scatter every phonon. The conductivity in grains includes 0.21 W/(m K) of tunnelling, which was calculated again with the walls' scattering added to the modes' widths. The values by axis within one grain include tunnelling.", "Tunnelling isn't calculated again for the mean values without four-phonon scattering and with one isotope of each element, but is held at 0.21 W/(m K).", "By the fitted force constants, the lowest optical mode at Γ is 37 cm⁻¹, moving the atoms mostly along c, with 84% of its kinetic energy on Ag and 12% on Nd; and the lowest mode of the waves that double the cell, at M, is 32 cm⁻¹, moving the atoms mostly along c, with 90% of its kinetic energy on Ag. Under 40 cm⁻¹ the fit can be off by tens of cm⁻¹, and can hide a weak instability. A mode can be low because its atoms are heavy, so these shares needn't show which atom is held most loosely.", "A separate calculation of its harmonic spectrum, by frozen waves, found no imaginary mode at its own wavevectors."]}, "run_times": {"this_property": ["Drawing of randomly displaced supercells: 1 s on 4 vCPUs (AMD EPYC).", "Our DFT code, r²SCAN single point, 62 runs: from 13 s (72 atoms, 3 k-points) to 2.0 min (120 atoms, 4 k-points) on 16 vCPUs, summing to 42 min.", "Our DFT code, r²SCAN DFPT permittivity and Born charges with their ground state (24 atoms, 45 k-points, 288-point k-mesh for the field's response in a reduced basis): 8.5 min on 16 vCPUs (AMD EPYC).", "phono3py and FourPhonon, phonon Boltzmann transport with three-phonon scattering and randomly sampled four-phonon processes, after a fit of force constants to given forces (24 atoms, 275 three-phonon q-points): 3.7 min on 16 vCPUs (Intel Xeon).", "Together these used 15 vCPU-hours."]}}